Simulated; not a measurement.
{"formula": "GeS", "space_group": "Pnma", "property": "point defect", "of": {"defect": "O on S's site"}, "method": {"name": "HSE06 supercell at one k-point, with the atoms held where r²SCAN+rVV10 left them after a search in PBEsol, and corrected for its size", "program": "VASP 6.6.1, with our DFT code for the band gap and the permittivities, and pydefect 0.10.1 for the correction", "known_error": "This sort of defect wasn't checked systematically, but donors' levels deeper than 0.1 eV were 0.3 eV from measured ones on average, and anion vacancies' 0.5 eV."}, "notes": ["Charges from +2 to −2 were calculated, in a supercell of 48 atoms whose images lie 9.6 Å apart. There, at one mean-value k-point, away from Γ, VASP relaxed 16 defect structures with PBEsol, and then, with r²SCAN+rVV10, the best at each charge that the defect held. A relaxation stops, often at its first step in the second functional, once it is predicted to gain under 4 meV more in the first or 8 meV in the second, and that gain is counted. One that runs out of steps may have up to 50 meV left. The size correction (after Kumagai and Oba) uses a static permittivity of 16 to 20 by axis.", "An electron that might trap itself beside it wasn't sought. Only the nearest neighbours are listed, so longer bonds may be left out.", "The remaining notes are on the crystal's structure and ground state.", "The gap in r²SCAN+rVV10 is typically 20 to 30% too narrow, by our tests."], "caution": "Some of these results are doubtful; see the notes after them.", "structure": {"cell": {"a": 10.573, "b": 3.605, "c": 4.424}, "sites": [["Ge", "4c", 0.1244, 0.25, 0.1302], ["S", "4c", 0.3476, 0.25, 0.9902]], "relaxed_in": "r²SCAN+rVV10", "starting_structure": "a measured one from the Crystallography Open Database"}, "values": {"host_band_gap_eV": 1.69, "stable_charges": [0, -2], "transition_levels": [{"charges": "0/-2", "above_valence_band_eV": 1.66, "below_conduction_band_eV": 0.03}]}, "ground_state": {"method": "r²SCAN+rVV10", "program": "our DFT code", "energy_above_hull_meV_per_atom": 20, "magnetic_order": "none"}, "notes_on_the_results": {"notes": ["VASP then ran HSE06 on three of the defect's structures and on the perfect cell, with the atoms held. Those are the states that were stable in r²SCAN or might become so, and the hybrid hasn't tested any other charge. The valence-band top is the perfect cell's highest level, moved by r²SCAN's step from its k-point to the true top, and the gap of 1.7 eV is HSE06's by our DFT code.", "As the Fermi level rises through the gap, the defect's charge goes from 0 to −2. (0/−2) lies 1.66 eV above the valence-band top and 0.03 eV below the conduction-band bottom. It takes more than one electron at once (negative U), and there the charge −1 lies 0.15 eV higher. No positive state was found to be stable in the gap.", "Counting from the valence-band top, the study from r²SCAN+rVV10's energies, in the same gap, has (0/−2) at 1.60 eV.", "At a charge of 0, it has 3 Ge at 1.98 to 2.02 Å, where S had 3 Ge at 2.43 Å, and lies 0.5 Å off the site. At a charge of −2, it has 2 Ge at 1.85 Å, where S had 3 Ge at 2.43 Å, and lies 0.7 Å off the site.", "That near the conduction-band bottom, and at so high a charge, (0/−2) may not lie in the gap at all, given the error of the correction for the cell's size."]}, "run_times": {"this_property": ["Our DFT code, r²SCAN single point, 2 runs (8 atoms): 4 s (60 k-points) and 7 s (240 k-points) on 4 vCPUs (AMD EPYC).", "Our DFT code, r²SCAN single point with band energies, 3 runs (8 atoms): from 4 s (60 k-points, bands at 14 k-points) to 10 s (60 k-points, bands at 100 k-points) on 4 vCPUs (AMD EPYC), summing to 21 s.", "Our DFT code, HSE06 single point with band energies (8 atoms, 96 k-points, bands at 3 k-points): 56 s on 16 vCPUs (AMD EPYC).", "Our DFT code, r²SCAN DFPT Γ-point phonons, permittivity and Born charges with their ground state (8 atoms, 120 k-points, 576-point k-mesh for the density and further k-points of its own for the field's response): 55 s on 16 vCPUs (AMD EPYC).", "pydefect, finite-size charge corrections, 20 runs: 2 to 3 s each on 4 vCPUs, summing to 45 s.", "Its runs, timed or not, include those on the perfect crystal, and the semilocal search for the defect's structures."]}}